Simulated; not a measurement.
{"formula": "Ba2MgUO6", "space_group": "Fm-3m", "property": "surface energy and band edges", "of": {"face": "(1 0 0)", "termination": "half a plane of Ba2O2, with MgUO4 at 2.09 Å beneath it as cut"}, "method": {"name": "r²SCAN on a slab, with HSE06 for the band edges that are marked so", "program": "dft", "known_error": "In our tests on ten faces, ionisation energies were on average 0.4 eV off in HSE06 and 0.8 in r²SCAN, and up to 1.1 and 1.7 too low (MgO), and seven faces' affinities 0.3 and 0.4 eV off on average, and up to 0.9 and 1.2; the surface energy is untested."}, "notes": ["The band edges are the crystal's own, and leave out the face's states in the gap.", "The cut leaves half of one plane on each side, and a face that ends in a whole plane can have very different values.", "The cut breaks 34.1 Ba–O (2.97 Å) and 5.7 Mg–O (2.11 Å) bonds per nm², for the two new faces together.", "The slab is bare and stoichiometric. A learned potential (PET-OMat) chose its cut and starting positions, from which r²SCAN relaxed it, with its middle held. A reconstruction may have been missed.", "The remaining notes are on the crystal's structure and ground state.", "Where empty 5f levels set the gap, that in r²SCAN can be far narrower than a hybrid functional's, and we haven't tested it against measurement.", "With spin–orbit coupling a gap in r²SCAN is usually too narrow, so it needn't be nearer the real one than the gap without."], "values": {"surface_energy_J_per_m2": 1.08, "ionisation_energy_eV": 4.2, "electron_affinity_eV": 1.89, "ionisation_energy_hse06_eV": 4.93, "electron_affinity_hse06_eV": 0.99, "gap_at_face_eV": 2.11, "filled_surface_states_above_valence_top_eV": 0.2, "tensile_surface_stress_averaged_over_directions_N_per_m": 1.0, "outer_atoms_move_out_from_slab_middle_A": {"O": -0.03, "Ba": -0.31}}, "structure": {"cell": {"a": 8.391}, "sites": [["Ba", "8c", 0.25, 0.25, 0.25], ["Mg", "4a", 0, 0, 0], ["U", "4b", 0.5, 0.5, 0.5], ["O", "24e", 0.2518, 0, 0]], "relaxed_in": "r²SCAN", "starting_structure": "a calculated one from the Materials Project", "slab": {"atoms": 50, "thickness_A": 21.0, "surface_cell": {"a": 5.93, "b": 5.93, "gamma": 90.0}}}, "ground_state": {"method": "r²SCAN", "program": "dft", "energy_above_hull_meV_per_atom": 0, "magnetic_order": "none"}, "notes_on_the_results": {"notes": ["The band edges in HSE06 rest on its gap for the crystal, of 3.94 eV. Spin–orbit coupling, which is left out, may narrow this gap, as it does those of UO₃'s forms by 0.4 to 1.0 eV (Wei et al., 2025). Without it, HSE06's gaps for four of those are 0.3 to 1.3 eV wider than the measured ones.", "The values leave out spin–orbit coupling, which takes the crystal's gap from 2.31 to 2.01 eV, and can move both band edges.", "Another cut of this face gives 1.07 J/m², as the mean of its two sides."]}, "run_times": {"this_property": ["The learned potential PET-OMat, first guess at the structure, which DFT may not use (10 atoms): 8 s on 4 vCPUs (Intel Xeon).", "The learned potential PET-OMat, screening and relaxations of candidate slabs, 3 runs (at most 128 atoms): from 53 s (1 face) to 6.7 min (8 faces) on 16 vCPUs, summing to 9.6 min.", "r²SCAN single point, 6 runs (cell with vacuum): from 12 s (60 atoms, 6 k-points) to 42 s (60 atoms, 8 k-points) on 16 vCPUs, summing to 3.1 min.", "r²SCAN single point, 11 runs: from 13 s (10 atoms, 96 k-points) to 2.0 min (60 atoms, 12 k-points, cell with vacuum) on 4 vCPUs, summing to 7.3 min.", "r²SCAN relaxation in a fixed cell, 6 runs (cell with vacuum): from 10 s (30 atoms, 9 k-points, 6 steps) to 47 s (60 atoms, 6 k-points, 6 steps) on 16 vCPUs, summing to 2.8 min.", "r²SCAN relaxation in a fixed cell, 2 runs (6 k-points, cell with vacuum): 93 s (40 atoms, 7 steps) and 1.7 min (60 atoms, 5 steps) on 4 vCPUs (Intel Xeon 6975P-C).", "r²SCAN single point with band energies, 3 runs (cell with vacuum): from 24 s (50 atoms, 16 k-points, bands at 28 k-points) to 2.1 min (100 atoms, 8 k-points, bands at 18 k-points) on 16 vCPUs, summing to 3.5 min.", "r²SCAN single point with band energies (10 atoms, 4×4×4 k-mesh, bands at 1 k-point): 4 s on 4 vCPUs (AMD EPYC 9R45).", "r²SCAN single point with band energies (60 atoms, 12 k-points, bands at 22 k-points, cell with vacuum): 5 s on one H100 GPU.", "HSE06 single point with band energies (10 atoms, 4×4×4 k-mesh, bands at 2 k-points): 25 s on 16 vCPUs (AMD EPYC).", "HSE06 single point, 4 runs (cell with vacuum): from 1.9 min (30 atoms, 9 k-points) to 37 min (60 atoms, 6 k-points) on 16 vCPUs, summing to 51 min.", "Together these used 19 vCPU-hours and 5 s of an H100.", "These runs were for 4 cuts of its faces together."]}}